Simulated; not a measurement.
{"material": "amorphous Si₆₈Y₂₅Al₇ oxide", "family": "silicate, aluminate and oxynitride glasses", "design": {"Al": 7, "Mg": 0, "Sr": 0, "La": 0, "Y": 25, "Sc": 0, "Ta": 0, "Ti": 0, "nitrogen": 0}, "nominal_atomic_percent": {"Si": 23.94, "Y": 8.8, "Al": 2.46, "O": 64.79}, "method": "A learned potential (a NEP fitted to r²SCAN) cooled 16 melts of about 401 atoms from 3930 K at 7 K/ps in LAMMPS. Anions were kept from pairing in the melts, and any percentage of N in the name is of the anions. The densities and neighbours are the potential's, at 300 K, over the 16 that stayed amorphous. The mean coordination counts the anions around a cation, which lie within 2.4 Å of Al, 2.1 Å of Si and 3 Å of Y. The neighbours are counted in the same way. The rest are means over small cells, which the potential quenched faster. r²SCAN in the DFT code relaxed the atoms without spin, in a cell whose volume the potential had set, and HSE06 was run on the result. A gap lies between a cell's highest filled and lowest empty levels at Γ, so tail and defect states count. The formation energy is from the elements' crystals and O₂ and N₂ molecules, with no correction. The quench is many orders of magnitude faster than any real melt's, and the glass has no hydrogen or pores, so a deposited film may be denser or lighter. This composition may crystallise or unmix when it is really melted.", "check_against_measurements": {"summary": "This method's density was compared with 56 measurements on bulk silicate, aluminate and oxynitride glasses, of which 23 were new after the potential's last refit. It was 4% low on average and 11% low at worst, in the only glass with Ta, and a change between two glasses was off by 3.7% (root mean square). Only one glass had Ti, and every one with nitrogen also had Mg, Sr, Sc, Y or La. The number density is the same quantity over the known mean mass, so it has the same errors. No deposited film was compared, and nor was any gap, formation energy or coordination number.", "properties": {"density": {"bar": "met", "least_change_taken_as_resolved": "8%"}, "number density": {"bar": "met", "least_change_taken_as_resolved": "8%"}}}, "density_g_per_cm3": {"mean": 2.967, "standard_error": 0.009}, "atoms_per_nm3": {"mean": 69.848, "standard_error": 0.201}, "mean_coordination": {"mean": 4.585, "standard_error": 0.008}, "formation_energy_ev_per_atom": {"mean": -3.132, "standard_error": 0.011}, "r2scan_gap_ev": {"mean": 4.757, "standard_error": 0.061}, "hse06_gap_ev": {"mean": 5.853, "standard_error": 0.055}, "each_glass_density_g_per_cm3": [2.994, 2.992, 2.924, 2.979, 3.003, 2.902, 2.961, 2.944, 2.955, 2.977, 2.903, 3.026, 2.951, 2.999, 3.013, 2.945], "neighbours": {"Al": {"O": {"number": 4.139, "distance_angstrom": 1.782}}, "Si": {"O": {"number": 4.001, "distance_angstrom": 1.629}}, "Y": {"O": {"number": 6.3, "distance_angstrom": 2.365}}}, "small_cells": {"asked": 6, "relaxed": 6, "with_hse06": 6, "whose_relaxation_ended_early": 0, "with_crystalline_order": 0}, "run_times": ["a learned potential's quench at 7 K/ps in LAMMPS, 4 melts to a run, 4 runs (398 to 403 atoms): 3,030 to 3,310 s each on 4 vCPUs (AMD EPYC).", "a learned potential's quench of 6 small cells in LAMMPS (82 atoms): 284 s on 4 vCPUs (AMD EPYC).", "r²SCAN relaxation, 6 runs (77 to 82 atoms): 20 to 55 s each on 16 vCPUs (AMD EPYC, Intel Xeon).", "r²SCAN single point, 6 runs (77 to 82 atoms): 7 to 10 s each on 16 vCPUs (AMD EPYC, Intel Xeon).", "HSE06 single point, 6 runs (77 to 82 atoms): 11 to 27 s each on 16 vCPUs (AMD EPYC)."]}